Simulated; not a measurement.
{"kind": "the pinning of a ferroelectric domain wall by a point defect", "material": "AlN", "phase": "wurtzite (P6₃mc), whose non-polar parent has flat hexagonal layers. That phase is assumed, and needn't be the stable one, nor switch in practice", "condition": "on its own relaxed lattice", "wall": "180° wall on (10-10), the zigzag inversion boundary IDB*", "defect": "a vacancy of N, with a charge of +3", "site": "at (0.667, 0.333, 0) of the non-polar parent's cell", "method": "Plane-wave PAW DFT at 0 K, with no applied field and no zero-point energy, in our DFT code, whose builds are named with the runs below. The main method is r²SCAN+rVV10, on whose forces the structures were relaxed. The periodic cell has 216 sites and two walls, and is 24 Å long. Its vectors are held at the clean cell's, midway through a step. The defect repeats every 9.3 Å along the wall, one to 93 Å², and every energy is for that area. A uniform background balances its charge, with no correction. Its images make a charged sheet, whose field can attract a wall that is more polarisable than a domain. One wall was put at 4 places, 2.7 Å apart. At each, the defect began on its own site, wherever the switching had carried that, and its diffusion wasn't searched. Deep in a domain the defect lies 7.2 Å or more from either wall. Each time DFT relaxed it, the learned potential PET-MAD then relaxed 11 shaken copies, and DFT tried the lowest other forms that it found, and those from the wall's other places, if any. A wall's stated distance leaves out any slide or lean of under a fifth of a step. At its lowest place, the host's moves and any empty site count from a clean cell whose wall lies only about there, which can shift them by 0.1 Å or more. A climbing elastic band joins each place to the next. It began on the clean wall's path, and on another too where PET-MAD found a lower one from other orders of the moving rows. The wall was held flat, so that all the rows of atoms in one plane reverse together, and PET-MAD proposed the band's steps. A wall that moves row by row meets lower barriers. The values in r²SCAN, PBEsol, LDA and HSE06 are single points on the main method's structures, stretched to each one's own lattice, which tend to agree better than separate relaxations would. Our DFT code's energies are on a shifted 2×2×1 k-mesh, at a cutoff of 540 eV (510 in HSE06). Its search for lower electronic states was on for each of those points. They began as closed shells, and 2 of the main method's were also tested with spin.", "numerical_checks": "For 55 cases in AlN, GaN and ZnO, a cell of 1.5 or 2 times the area, with longer columns, changed 54 bindings by 0.012 eV on average (7% of their mean size, and 0.15 eV at most, though some under 0.04 eV rose by half or more), and one by 0.22 eV, or 46% (GaN's N vacancy with a charge of +3, which took another form in the wider cell). But the barrier through the defect, less the clean wall's, fell in 46 of the 47 that have one, on average by about 100% of its mean size, and in nine enough to change its sign. For three defects in PbTiO₃, at 2.25 times the area, those two changes were 27% and 87%. For six at HfO₂'s Pbca wall, at twice the area, they were 7% and 104%, and for a charged vacancy the second changed sign. At another of HfO₂'s (010) walls three bindings fell by 8 to 38%, most for a charged vacancy that had held the wall partway through a step. So barriers, and such bindings, hold only for the cell that is named. Other walls of fluorites, and the niobates, hadn't been compared so. In 16 cases VASP's bindings on the same structures differed by 4% on average. Three times as many shaken copies changed none of 15 defects in AlN, HfO₂ and PbTiO₃ by over 1 meV, but shakes can miss a lower form altogether. Only fluorites can have had such starts, and the method says if they did. ", "series": ["The 180° wall on (10-10), the zigzag inversion boundary IDB*, in AlN, on its own relaxed lattice, with a defect at (0.667, 0.333, 0) of the non-polar parent's cell, in a supercell of 216 sites, changing the defect", "The 180° wall on (10-10), the zigzag inversion boundary IDB*, in AlN, with a vacancy of N, with a charge of +3, at (0.667, 0.333, 0) of the non-polar parent's cell, changing the cell's width"], "lab_check": "No measured barrier or binding energy was found, nor any directly measured wall energy, so those are unchecked. The main method met five of six marks on walls' structure and gap, which were set beforehand. At GaN's (10-10) wall one domain's Ga layers lie 7.5 pm along c from the other's N layers, against a measured 8 ± 1 (7% less), and the wall expands by 4.7 pm, against 0 ± 4, which is the miss (1.7% of the planes' spacing; Labat et al., doi:10.1021/acsnano.5b03857). That plane is lower than (11-20), as is seen. The gap there is unchanged within 0.4%, where luminescence suggests a fall of 0.55% (arXiv:1607.04036). That met its mark only barely, so small changes of a gap shouldn't be trusted. In GaN with 31% Sc, the steps between facing columns are 2% larger for the metals, and 15% smaller for N, than those imaged in a film that its authors modelled at that share (arXiv:2312.08645).", "frame": "The wall lies in the xy plane, with the domain A above it and B below, and a step moves it upwards, so that B grows. From the non-polar parent, A's cations are shifted against its anions towards +x, and B's towards −x, and at a 90° wall both towards +z as well. A row is a line of atoms along x.", "meanings": "The binding energy is how far the lowest of the wall's places lies below the defect deep in the domain that it prefers. It's about zero or negative for a defect that repels the wall. The highest climb is the largest rise from any place to a later one as the wall passes, where steps beyond those calculated are taken to have the clean barrier.", "binding_energy_eV": {"r²SCAN+rVV10": 0.549, "r²SCAN": 0.531, "PBEsol": 0.522, "LDA": 0.543, "HSE06": 0.535}, "energy_deep_in_B_less_that_deep_in_A_eV": {"r²SCAN+rVV10": 0.0, "r²SCAN": 0.0, "PBEsol": 0.0, "LDA": 0.0, "HSE06": 0.0}, "clean_wall's_barrier_eV": {"r²SCAN+rVV10": 3.109, "r²SCAN": 3.11, "PBEsol": 2.868, "LDA": 2.976, "HSE06": 3.071}, "barrier_of_the_step_through_the_defect_upwards_and_downwards_eV": {"r²SCAN+rVV10": [2.114, 3.167], "r²SCAN": [2.149, 3.197], "PBEsol": [1.905, 2.872], "LDA": [1.977, 2.98], "HSE06": [2.114, 3.188]}, "highest_climb_to_pass_the_defect_upwards_and_downwards_eV": {"r²SCAN+rVV10": [3.855, 3.668], "r²SCAN": [3.831, 3.649], "PBEsol": [3.571, 3.407], "LDA": [3.704, 3.531], "HSE06": [3.809, 3.606]}, "agreement": "The methods agree on the sign of the defect's binding energy to the wall, and span 5% of the largest value. The methods agree on the sign of the barrier of the step through the defect, as the mean of its two directions, less the clean wall's, and span 16% of the largest value. The methods agree on the sign of the highest climb to pass the defect, in the harder direction, less the clean wall's barrier, and span 6% of the largest value.", "as_the_wall_passes": {"states": ["defect deep in A", "wall 4.5 Å below the defect", "top of band 1", "wall 1.8 Å below the defect", "top of band 2", "wall 0.9 Å above the defect", "top of band 3", "wall 3.6 Å above the defect", "defect deep in B"], "energies_eV": {"r²SCAN+rVV10": [0.0, 0.058, 3.12, 0.505, 2.619, -0.549, 3.306, -0.207, 0.0], "r²SCAN": [0.0, 0.058, 3.118, 0.517, 2.666, -0.531, 3.3, -0.209, 0.0], "PBEsol": [0.0, 0.053, 2.885, 0.444, 2.35, -0.522, 3.048, -0.181, 0.0], "LDA": [0.0, 0.055, 2.988, 0.46, 2.437, -0.543, 3.161, -0.185, 0.0], "HSE06": [0.0, 0.058, 3.072, 0.539, 2.653, -0.535, 3.274, -0.21, 0.0]}}, "in_r²SCAN+rVV10": {"clean_wall_energy_mJ_per_m2": 257, "single_domain": {"lattice_Å": {"a": 3.104, "c": 4.973}, "change_of_polarisation_as_the_wall_passes_by_Berry_phases_µC_per_cm2": 269.7}, "deep_in_A": {"a vacancy of N": {"distances_of_the_nearest_counter_ions_from_the_empty_site_Å": [2.29, 2.29, 2.36, 2.53, 3.15]}, "furthest_move_of_a_host_atom": "Al, by 0.64 Å"}, "deep_in_B": {"a vacancy of N": {"distances_of_the_nearest_counter_ions_from_the_empty_site_Å": [2.29, 2.29, 2.36, 2.53, 3.15]}, "furthest_move_of_a_host_atom": "Al, by 0.63 Å"}, "at_the_lowest_of_the_wall's_places": {"a vacancy of N": {"distances_of_the_nearest_counter_ions_from_the_empty_site_Å": [2.25, 2.26, 2.28, 2.64, 3.13]}, "furthest_move_of_a_host_atom": "Al, by 0.73 Å"}}, "from_the_last_filled_level_to_the_first_empty_one_on_the_k-mesh_deep_in_A_deep_in_B_and_at_the_lowest_place_eV": {"about": "The charged sheet bends the bands across this cell, which can narrow these by 1 eV or more, and in a squat cell its images can widen them. So they're neither the crystal's gap nor a lone defect's level.", "r²SCAN+rVV10": [0.96, 0.96, 0.96], "HSE06": [1.67, 1.67, 1.68], "with_the_walls_and_no_defect": {"r²SCAN+rVV10": 5.5, "HSE06": 6.26}}, "structure_in_r²SCAN+rVV10": {"about": "The atoms within 3.9 Å of the defect at the lowest of the wall's places, in Å from it.", "atoms": ["Al -0.716 -1.853 -1.066", "Al -0.716 1.854 -1.066", "Al 0.245 0.001 2.264", "Al 2.642 0.000 0.090", "N 2.019 0.001 1.829", "N -2.500 -1.531 -0.868", "N -2.500 1.532 -0.868", "N 2.519 -1.561 -0.869", "N 2.519 1.562 -0.869", "N 0.017 -1.543 -2.675", "N 0.017 1.543 -2.675", "N 0.004 -3.094 0.013", "N 0.004 3.095 0.013", "Al -3.133 0.000 0.000", "N -0.492 -1.559 2.757", "N -0.492 1.560 2.757", "N -2.976 0.001 1.843", "Al 1.927 -1.545 -2.679", "Al 1.927 1.545 -2.679", "Al 0.104 -3.112 1.911", "Al 0.104 3.113 1.911", "Al -0.588 0.000 -3.609", "Al 1.941 -3.101 0.008", "Al 1.941 3.101 0.008"]}, "run_times": ["r²SCAN+rVV10 relaxation of the unit cell in our DFT code, with starts or steps proposed by the learned potential PET-MAD, and its Berry phases (4 atoms): 26 s on 8 vCPUs (AMD EPYC).", "r²SCAN+rVV10 relaxations and elastic bands of a clean wall in our DFT code, with starts or steps proposed by the learned potential PET-MAD (36 atoms): 259 s on 8 vCPUs (AMD EPYC).", "r²SCAN+rVV10 single points in our DFT code, with a search for lower electronic states, 3 runs (36 to 216 atoms): 39 to 1,105 s each on 8 vCPUs (AMD EPYC).", "r²SCAN+rVV10 relaxations and elastic bands of the clean wall in the defect's cell, in our DFT code, with starts or steps proposed by the learned potential PET-MAD (216 atoms): 1,138 s on 16 vCPUs (AMD EPYC).", "r²SCAN+rVV10 relaxations of the defect with the wall at one place, in our DFT code, with starts or steps proposed by the learned potential PET-MAD, 6 runs (215 atoms): 360 to 515 s each on 8 vCPUs (AMD EPYC).", "r²SCAN+rVV10 relaxations in our DFT code, where the defect's forms at the wall's places differed, from each other's (215 atoms): 284 s on 8 vCPUs (AMD EPYC).", "r²SCAN+rVV10 elastic bands of one step of the wall, in our DFT code, with starts or steps proposed by the learned potential PET-MAD, 3 runs (215 atoms): 2,499 to 5,415 s each on 8 vCPUs (AMD EPYC).", "r²SCAN relaxation of the unit cell in our DFT code, with starts or steps proposed by the learned potential PET-MAD, and its Berry phases (4 atoms): 22 s on 8 vCPUs (AMD EPYC).", "r²SCAN single points in our DFT code, with a search for lower electronic states, 2 runs (215 to 216 atoms): 166 to 307 s each on 8 vCPUs (AMD EPYC).", "PBEsol relaxation of the unit cell in our DFT code, with starts or steps proposed by the learned potential PET-MAD, and its Berry phases (4 atoms): 20 s on 8 vCPUs (AMD EPYC).", "PBEsol single points in our DFT code, with a search for lower electronic states, 2 runs (215 to 216 atoms): 149 to 245 s each on 8 vCPUs (AMD EPYC).", "LDA relaxation of the unit cell in our DFT code, with starts or steps proposed by the learned potential PET-MAD, and its Berry phases (4 atoms): 17 s on 8 vCPUs (AMD EPYC).", "LDA single points in our DFT code, with a search for lower electronic states, 2 runs (215 to 216 atoms): 111 to 273 s each on 8 vCPUs (AMD EPYC).", "HSE06 relaxation of the unit cell in our DFT code, with starts or steps proposed by the learned potential PET-MAD (4 atoms): 19 s on 8 vCPUs (AMD EPYC).", "HSE06 single points in our DFT code, with a search for lower electronic states (216 atoms): 57 s on one H200.", "HSE06 single points in our DFT code, with a search for lower electronic states (215 atoms): 100 s on one H100."]}